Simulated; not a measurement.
{"property": "XPS core-level shifts at a defect", "host": "β-Si₃N₄", "formula": "Si3N4", "space_group": "P6_3/m", "defect": "an interstitial Ir", "symbol": "Ir_i(+3)", "charge": 3, "series": ["Core-level shifts of Ir in β-Si₃N₄", "Core-level shifts of the host's atoms around an interstitial guest in β-Si₃N₄"], "method": "Every value is calculated by DFT, and not measured, in the plane-wave PAW program VASP 6.6.1. The cell has 168 sites, on a lattice from r²SCAN in our DFT code, with one mean-value k-point, a cutoff of 410 eV and the PAW files Ir, N and Si_GW. The start is the lowest state of this charge in an earlier search of many sites, shapes and spins, in r²SCAN and HSE06. Its relaxation is in the meta-GGA r²SCAN, as a closed shell. That state's bonds, charges and core levels are used to choose at most three atoms, within 5.5 Å of the defect. On that structure, r²SCAN, the screened hybrid HSE06 and the GGA PBEsol give each one's binding energy as the difference of two total energies (ΔSCF), without and with a whole core hole. Its electron leaves the cell, the valence electrons relax, and the atoms and the other core electrons are held. The hole has no spin, and there is no spin–orbit coupling. Such an energy holds a constant of the PAW file, so only its shift is given, from a reference in the same supercell. Our own code aligns each cell with the perfect one by its far atoms' core levels, and takes out the potential of a charged defect's images, as Kumagai and Oba's point charges (Phys. Rev. B 89, 195205) in the crystal's calculated static permittivity. Bader charges are from critic2, with the smooth valence density summed in the whole density's basins, so they can differ from all-electron ones. The warm-ups start from neutral atoms' density, which in a charged cell draws a harmless warning from VASP's mixer (BRMIX).", "definitions": "A positive shift is to a higher binding energy. It's that between two peaks of one sample, with one Fermi level, in the limit of few defects. A defect that moves the Fermi level also moves all the peaks together, which isn't counted. A charged defect's own potential is counted, with no screening by free carriers or by a nearby defect of the other sign. The initial-state part is from the Kohn–Sham core level in the ground state, and the screening part is the rest, which is negative where the electrons screen the hole better than at the reference. The final state is the one that an SCF with a closed shell reached, and there are no satellites, widths or intensities. Few atoms lie beside a dilute defect, so a shift doesn't show that its peak could be seen. A small v is a vacancy.", "lab_check": "This method missed its lab check, whose mark was a mean miss of 25%. On 36 shifts of a host's atom with one or two known bonds changed, r²SCAN's mean miss was 0.63 eV, or 56% of the measured shifts' mean size (59% in HSE06 and 52% in PBEsol). Of the 34 that were measured at 0.3 eV or more, it gave 33 the right sign and 1 almost no shift, but it gave the smaller shift of Si–H in silicon the wrong sign. All are lines of O, C, Si, Ge or As, so no metal's line was checked, and none was measured at a lone defect in a bulk crystal. They are of the same bond at a surface, at an interface or in a film, where its strain, screening and charge differ. Our shift was too large in 13 of the 14 where our defect was charged (mostly O–H), and too small in 15 of the 22 where it was neutral. On 6 shifts between two forms of a guest, mostly in heavily doped or implanted samples, r²SCAN's mean miss was 2.55 eV (89%), with every sign right. Most of that miss is from two shifts in SiO₂ between forms of opposite charge, which it made about 2.5 times too large.", "known_error": "In our tests in r²SCAN, a cell about twice as large moved 35 shifts at 16 charged defects by a mean 0.02 eV (1.5% of their mean size) and at most 0.08, and 12 shifts at 6 neutral ones by a mean 0.04 eV (6%) and at most 0.15, at a deep defect in silicon. A cutoff of 600 eV with harder PAW files for the light elements moved 20 shifts by a mean 0.01 eV (0.7%). Like atoms' core levels in the perfect cells differ by up to 0.04 eV, and mostly by under 0.01, so a shift of under 0.1 eV means little. Searching 47 defects again, with three times the random moves, found a state that was over 0.1 eV lower at 5 of their 154 stable charges (3%), all in oxides.", "notes": ["A list of an atom's neighbours stops at twelve or fourteen, and may skip mere contacts, so more atoms can lie within its range of lengths.", "Ir's PAW file holds its 5s and 5p shells frozen. It wasn't tested, but in our tests on gas molecules such files made W's and Pt's 4f shifts 31 and 4% larger than all-electron ΔSCF's in PySCF.", "In our tests on a few gas molecules, the frozen core of this PAW file for Si made Si 2p shifts about 10% larger than all-electron ΔSCF's in PySCF with bonds to F or Cl, and about 20% with bonds to O."], "lines": [{"line": "Ir 4f", "atom": "Ir1", "which": "the defect's own Ir", "neighbours_in_r²SCAN": "6 N at 2.27 Å and 6 Si at 2.84 Å", "Bader_charge_in_r²SCAN_e": 0.9, "against": "the line of Ir_i(-3) in the same crystal", "note": "With the hole the lowest empty level lies only 0.07 eV in r²SCAN and 0.04 eV in PBEsol above the highest filled one, at this k-point, and the far atoms feel only part of the charge that they do of a hole in the perfect crystal (62% in r²SCAN and 51% in PBEsol). So some charge may have fallen towards that hole, or another final state may lie close by, and this shift is less sure.", "shift_eV": {"r²SCAN": 7.02, "HSE06": 7.77, "PBEsol": 6.58}, "agreement_between_methods": "The three methods agree on the sign. They span 1.19 eV, or 17% of their mean size.", "parts_in_r²SCAN_eV": {"initial_state": 7.44, "screening": -0.42}, "alignment_and_images_included_in_r²SCAN_eV": 2.5, "reference_sites_in_r²SCAN": [{"neighbours": "4 Si at 2.33 to 2.44 Å and 7 N at 2.63 to 2.96 Å", "Bader_charge_e": -1.68}]}, {"line": "N 1s", "atom": "N3", "which": "the N whose bonds the defect changes most, or one of several such, which is on or near a site of its own, 2.3 Å from the nearest part of the defect", "neighbours_in_r²SCAN": "3 Si at 1.78 to 1.82 Å and 1 Ir at 2.27 Å", "Bader_charge_in_r²SCAN_e": -2.1, "against": "the line of N on the same kind of site in the perfect crystal", "shift_eV": {"r²SCAN": 2.49, "HSE06": 2.59, "PBEsol": 2.45}, "shift_from_the_mean_line_of_all_its_sites_eV": {"r²SCAN": 2.59, "HSE06": 2.69, "PBEsol": 2.55}, "agreement_between_methods": "The three methods agree on the sign. They span 0.14 eV, or 6% of their mean size.", "parts_in_r²SCAN_eV": {"initial_state": 3.06, "screening": -0.57}, "alignment_and_images_included_in_r²SCAN_eV": 1.36, "reference_sites_in_r²SCAN": [{"is_this_atom's": true, "share": 0.75, "neighbours": "3 Si at 1.73 to 1.74 Å", "Bader_charge_e": -2.31, "shift_from_the_mean_eV": 0.1}, {"share": 0.25, "neighbours": "3 Si at 1.73 Å", "Bader_charge_e": -2.31, "shift_from_the_mean_eV": -0.3}]}, {"line": "Si 2p", "atom": "Si10", "which": "of the Si at and around the defect, the one with the largest initial-state shift, which is on or near a site of its own, 2.8 Å from the nearest part of the defect", "neighbours_in_r²SCAN": "4 N at 1.69 to 1.80 Å", "Bader_charge_in_r²SCAN_e": 3.07, "against": "the line of Si in the perfect crystal", "shift_eV": {"r²SCAN": 1.8, "HSE06": 1.85, "PBEsol": 1.75}, "agreement_between_methods": "The three methods agree on the sign. They span 0.10 eV, or 6% of their mean size.", "parts_in_r²SCAN_eV": {"initial_state": 1.91, "screening": -0.11}, "alignment_and_images_included_in_r²SCAN_eV": 1.34, "reference_sites_in_r²SCAN": [{"neighbours": "4 N at 1.73 to 1.74 Å", "Bader_charge_e": 3.08}]}], "structure_in_r²SCAN": {"shape": "One Ir lies between the sites, with 6 N at 2.27 Å and 6 Si at 2.84 Å.", "largest_force_eV_per_Å": 0.03, "nearest_and_most_shifted_atoms": {"columns": "atom, x, y and z (Å from the defect's middle), Bader charge (e), and initial-state shift (eV; Ir 4f, N 1s and Si 2p) from its own site in the perfect crystal, or for one of the defect's own atoms from its reference", "rows": ["Ir1 0.000 0.000 0.000 +0.90 +7.44", "N2 0.899 -1.957 -0.718 -2.10 +3.06", "N3 -0.899 1.957 0.718 -2.10 +3.06", "N4 -1.246 -1.758 0.718 -2.10 +3.06", "N5 1.246 1.758 -0.718 -2.10 +3.06", "N6 -2.146 0.200 -0.718 -2.10 +3.06", "N7 2.146 -0.200 0.718 -2.10 +3.06", "Si8 0.252 -2.719 0.776 +3.07 +1.91", "Si9 -2.481 1.142 0.776 +3.06 +1.91", "Si10 -0.252 2.720 -0.776 +3.07 +1.91", "Si11 2.230 1.578 0.776 +3.07 +1.90", "Si12 2.482 -1.142 -0.776 +3.06 +1.91", "Si13 -2.230 -1.578 -0.776 +3.06 +1.90", "N14 -1.030 2.217 -2.215 -2.31 +1.37", "N15 1.030 -2.217 2.215 -2.31 +1.37", "N16 -1.405 -2.000 -2.215 -2.31 +1.37"]}, "references": {"Ir_i(-3)": "One Ir lies between the sites, with 4 Si at 2.33 to 2.44 Å and 7 N at 2.63 to 2.96 Å. Of the host's other atoms, these have drawn together: Si–N from 3.11 to 1.95 Å."}, "primitive_cell_Å": ["0.0000 0.0000 -2.9061", "3.8027 -6.5865 0.0000", "-7.6055 0.0000 0.0000"], "supercell_matrix": [[0, 2, 1], [0, 1, -1], [-4, -1, 0]], "nearest_image_Å": 13.2}, "run_times": ["r²SCAN relaxation in VASP, with core levels and a triplet's single point, 2 runs (169 atoms): 1,147 to 1,375 s each on 16 vCPUs (AMD EPYC, Intel Xeon).", "r²SCAN relaxation of the perfect cell in VASP, with core levels and Bader charges (168 atoms): 447 s on 16 vCPUs (AMD EPYC).", "r²SCAN single point in VASP, and its Bader charges in critic2, 3 runs (168 to 169 atoms): 224 to 304 s each on 16 vCPUs (AMD EPYC, Intel Xeon).", "r²SCAN single points without a core hole and with each, in VASP, from a semilocal warm-up, 4 runs (168 to 169 atoms): 382 to 2,890 s each on 16 vCPUs (AMD EPYC, Intel Xeon).", "HSE06 single point without a core hole, in VASP, from a semilocal warm-up, 3 runs (168 to 169 atoms): 684 to 1,039 s each on 16 vCPUs (AMD EPYC, Intel Xeon).", "HSE06 single point with a core hole, in VASP, from a semilocal warm-up, 7 runs (168 to 169 atoms): 758 to 1,132 s each on 16 vCPUs (AMD EPYC, Intel Xeon).", "PBEsol single points without a core hole and with each, in VASP, from a semilocal warm-up, 4 runs (168 to 169 atoms): 148 to 527 s each on 16 vCPUs (AMD EPYC, Intel Xeon).", "PBEsol single point without a core hole, in VASP, from a semilocal warm-up (168 atoms): 168 s on 16 vCPUs (AMD EPYC)."]}